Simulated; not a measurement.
{"formula": "Ra2Ce2O5", "space_group": "Pbam", "property": "Bader charges", "method": {"name": "r²SCAN+U (U = 1 eV on Ce), with Bader's analysis of the density", "program": "our DFT code", "known_error": "In our tests on over 100 crystals, our DFT code's and VASP's mean charges of an element differed by 0.01 e in the median, and by about 0.3 e at most, in perchlorates, where our DFT code's match a calculation with all the electrons."}, "notes": ["A Bader charge is not an oxidation state: in a salt it's usually smaller, and in an alloy it also counts how the atoms share the space.", "Our own script averages the atoms' charges, and gives any maximum of the density on a bond between two like atoms of a non-metal or metalloid to those atoms.", "The values leave out spin–orbit coupling.", "The remaining notes are on the crystal's structure and ground state.", "Nearly all the compounds of Ra from which the hull is built are copies of like elements' compounds, so a missing competing phase is likelier than usual.", "In our tests on UO₂, CeO₂ and CeF₃, the gap in r²SCAN+U was about 1 to 3 eV too narrow (against the measured gaps in Chen and Kaltsoyannis, J. Phys. Chem. C 126, 11426, 2022; Lukens et al., Chemical Science, 2023; and Itoh et al., Journal of Luminescence, 2009).", "r²SCAN+U can choose the wrong magnetic order, or give one to a crystal that really has none."], "structure": {"cell": {"a": 6.399, "b": 12.852, "c": 4.481}, "sites": [["Ra", "4g", 0.246, 0.11, 0], ["Ce", "4h", 0.2496, 0.3632, 0.5], ["O", "2b", 0, 0, 0.5], ["O", "4g", 0.1828, 0.4021, 0], ["O", "4h", 0.0856, 0.7104, 0.5]], "relaxed_in": "r²SCAN+U (U = 1 eV on Ce)", "starting_structure": "a guess, made by putting other elements into another crystal's structure, with its cell estimated from like compounds, by learned potentials and a fit to DFT's volumes"}, "values": {"mean_charges_e": {"Ra": 1.54, "Ce": 2.0, "O": -1.42}, "mean_basin_volumes_Å3": {"Ra": 29.5, "Ce": 20.3, "O": 17.0}}, "ground_state": {"method": "r²SCAN+U", "program": "our DFT code", "energy_above_hull_meV_per_atom": 44, "magnetic_order": "antiferromagnetic"}, "run_times": {"this_property": ["Our DFT code, r²SCAN+U single point with Bader charges (18 atoms, 96 k-points, spin-polarised): 4.3 min on 16 vCPUs (Intel Xeon)."]}}